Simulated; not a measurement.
{"formula": "K3As", "space_group": "P6_3/mmc", "property": "relaxed structure and formation energy", "method": {"name": "r²SCAN+rVV10", "program": "dft", "known_error": "On compounds with a large volume per atom in our tests, it missed measured formation enthalpies by 0.06 eV per atom and volumes by 1.7% on average. Its competing phases and elements may have used one too. Put on one zero, their energies agreed within 0.13 meV per atom in nine of ten, but about one magnetic run in fifty ended in another state."}, "notes": ["A learned potential took the relaxation's first steps, and DFT finished it. No distortion of lower symmetry was looked for, except any that an order of spins or orbitals brings, so the crystal may be unstable against one.", "The hull is built from a list of measured and predicted phases of these elements, in the same method. Most of those were relaxed by a learned potential and then loosely by DFT, which in a few left the potential's cell as it was.", "A label such as K1 counts that element's sites, in the structure's order.", "The formation energy is relative to bcc K and grey As."], "caution": "Some of these results are doubtful; see the notes after them.", "structure": {"cell": {"a": 5.748, "c": 10.164}, "sites": [["K", "2b", 0, 0, 0.25], ["K", "4f", "1/3", "2/3", 0.5816], ["As", "2c", "1/3", "2/3", 0.25]], "relaxed_in": "r²SCAN+rVV10", "before_relaxation": {"source": "a measured one from the Crystallography Open Database", "space_group": "P6_3/mmc", "cell": {"a": 5.782, "c": 10.222}, "sites": [["K", "2b", 0, 0, 0.25], ["K", "4f", "1/3", "2/3", 0.583], ["As", "2c", "1/3", "2/3", 0.25]]}}, "values": {"formation_energy_eV_per_atom": -0.469, "energy_above_hull_meV_per_atom": 0, "cohesive_energy_eV_per_atom": 1.93, "band_gap_eV": 0.5, "gap_is_direct": false, "least_direct_gap_eV": 0.58, "density_g_per_cm3": 2.19, "volume_Å3_per_atom": 36.36, "magnetic_order": "none", "dimensions_of_bonding": 3, "is_polar": false, "nearest_neighbours_Å": {"K–As": 3.32}, "neighbours": {"K1": "3 As at 3.32 Å [KAs₃ trigonal plane]", "K2": "4 As (1 at 3.37 and 3 at 3.73 Å) and 7 K (1 at 3.42, 3 at 3.71 and 3 at 3.73 Å) [KAs₄ tetrahedron, uneven bonds, angles 101 to 117°]", "As": "11 K (3 at 3.32, 2 at 3.37 and 6 at 3.73 Å)"}, "lowest_mixture_of_other_formulas": [{"formula": "K2As", "space_group": "R-3m", "share_of_atoms": 0.75, "formation_energy_eV_per_atom": -0.498, "structure_is_from": "Alexandria"}, {"formula": "K", "share_of_atoms": 0.25}], "energy_above_that_mixture_meV_per_atom": -95}, "measured": ["Measured at an unlisted temperature: a = 5.782 Å and c = 10.222 Å (Zeitschrift für Physikalische Chemie, Abteilung B: Chemie der Elementarprozesse, Aufbau der Materie 37, 323, 1937; COD 1010297). Cells that old were often given in kX units, and so may be 0.2% too short. The relaxed volume is 1.7% smaller. In the measured cell, the relaxed fractional coordinates put every atom within 0.02 Å of its measured place.", "The measured enthalpy of formation is −0.48 eV per atom, at 298 K, taken here to be of the form with space group P6_3/mmc (quoted by Stevanović et al., Physical Review B, 2012).", "A measured enthalpy of formation is usually for about 298 K, and from the elements in their standard states. It includes zero-point motion and the heat that the compound and its elements take up from 0 K, which a calculated formation energy leaves out.", "Measured: density 2.14 g/cm³ (hexagonal, calculated density).", "Measured: density 2.14 g/cm³.", "Measured: formation enthalpy -190 kJ/mol (298 K, thermochemical tables).", "Measured: formation enthalpy -0.4825 eV/atom (298 K).", "Measured: volume 36.99 Å³/atom (diffraction)."], "notes_on_the_results": {"notes": ["With a gap as narrow as this crystal's, r²SCAN+rVV10 can put the wrong valley lowest, as it does in Ge.", "Another structure of this formula, one built by analogy with a form of K₃Bi, in space group P6_3cm, is level with the crystal, and has nearly the same volume.", "The relaxed crystal is itself among the listed phases, one from the Materials Project, and the Materials Project or the COD lists a sample in its space group.", "No moments survive from a start with parallel spins.", "The band gap is indirect, from M to Γ. The least direct gap lies at Γ.", "At its size, the gap in r²SCAN+rVV10 is typically 20 to 40% too narrow, by our tests, and can be under half the real one."]}, "run_times": {"relaxation_and_ground_state": ["r²SCAN+rVV10 single point (8 atoms, 48 k-points, spin-polarised): 9 s on 4 vCPUs (AMD EPYC).", "r²SCAN+rVV10 relaxation (8 atoms, 75 k-points, 5 steps): 7 s on 4 vCPUs (AMD EPYC).", "r²SCAN+rVV10 relaxation (8 atoms, 196 k-points, 3 steps): 4 s on 16 vCPUs (Intel Xeon 6975P-C).", "r²SCAN+rVV10 single point with band energies, 2 runs (8 atoms, 108 k-points): 5 s (bands at 12 k-points) and 18 s (bands at 65 k-points) on 4 vCPUs.", "Together these used 3.7 vCPU-minutes."]}}